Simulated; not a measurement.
{"formula": "HgCoCl4", "space_group": "P-42c", "property": "magnetic ground state among collinear orders", "method": {"name": "r²SCAN+U+rVV10 (U = 2.3 eV on Co)", "program": "dft", "known_error": "On oxides and halides with a U in our tests, it told rightly whether a magnet has a net moment or is an antiferromagnet in 158 of 184, missed measured ordered moments by 0.3 μB on average, and gave an order to 10 of 11 that really have none. Its competing phases and elements may have used any of our builds. Put on one zero, their energies agreed within 0.13 meV per atom in nine of ten, but about one magnetic run in fifty ended in another state."}, "notes": ["The moments are spins alone, and a site's is that within a sphere whose radius is about 0.4 of its atom's shortest bond.", "The values with spin–orbit coupling rest on a further run, with no atom moved and the spins started along c. All the others leave it out.", "In our tests on five chlorides and bromides, the gap in r²SCAN with a U was up to 1.5 eV too narrow."], "caution": "Some of these results are doubtful; see the notes after them.", "structure": {"cell": {"a": 5.38, "c": 11.021}, "sites": [["Hg", "2e", 0, 0, 0], ["Co", "2b", 0.5, 0, 0.25], ["Cl", "8n", 0.2645, 0.2707, 0.6337]], "relaxed_in": "r²SCAN+U+rVV10 (U = 2.3 eV on Co)", "starting_structure": "a calculated one from the Alexandria database"}, "values": {"magnetic_order": "ferromagnetic", "kind_of_order_is_decided_in_this_method": false, "net_moment_μB_per_formula_unit": 3.0, "magnetisation_T": 0.22, "site_moments_μB": {"Co": 2.59, "Cl": 0.05}, "with_spin_orbit": {"sizes_of_spin_moments_μB": {"Co": 2.59}, "net_spin_moment_μB_per_formula_unit": 3.0}, "without_it_on_the_same_k_points": {"sizes_of_spin_moments_μB": {"Co": 2.59}, "net_spin_moment_μB_per_formula_unit": 3.0}, "list_of_orders": [{"order": "spins opposed in half of the Co–Co pairs at 5.38 Å and half at 6.70 Å", "energy_meV_per_magnetic_atom": -0.5}, {"order": "spins opposed in all of the Co–Co pairs at 5.38 Å and half at 6.70 Å", "energy_meV_per_magnetic_atom": -0.1}, {"order": "parallel spins", "energy_meV_per_magnetic_atom": 0}, {"order": "spins opposed in none of the Co–Co pairs at 5.38 Å and half at 6.70 Å", "energy_meV_per_magnetic_atom": 0.1}]}, "ground_state": {"method": "r²SCAN+U+rVV10", "program": "dft", "energy_above_hull_meV_per_atom": 80}, "notes_on_the_results": {"notes": ["By their coarse meshes of k-points, the list's energies can be several meV off.", "The lowest orders that were compared lie within 1 meV per magnetic atom of each other, so in this method the crystal would order only below about 10 K, if at all, unless other pairs of spins couple more strongly.", "The magnetic order is undecided, since the lowest states are too close to rank with confidence. One of them has opposed spins and no net moment, and the values are for another.", "No state is clearly lower than this one, of those found from 11 collinear starts. The list's distances and energies, per Co, are from rougher runs with fewer k-points, on the structure relaxed from parallel spins. With the full k-points, and relaxed only where that promised a gain, the best other state lies 0.5 meV per Co lower. That is so slight that parallel spins are shown by convention. The gap depends on the order: in r²SCAN+U+rVV10 and on the same k-points, another state, with opposed spins and no net moment, has a gap that is 0.19 eV wider. The list leaves out further states, from +0.1 up.", "The electrons with a U may settle in several states, and this is the lowest that a search found in this cell."]}}